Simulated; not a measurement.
{"formula": "Co3(PO4)4", "space_group": "P2_1/c", "property": "electric field gradients and quadrupole couplings", "method": {"name": "r²SCAN+U (U = 2.3 eV on Co)", "program": "dft", "known_error": "In our tests on 74 crystals, none a known magnet or with a U, 83 quadrupole couplings lay typically 10% from the measured ones, but small ones can be far off, and in four salts with nearly degenerate d orbitals Fe's Mössbauer splittings were mostly 1.6 to 3 times too large."}, "notes": ["The gradients are for atoms at rest. Vzz is the tensor's principal value of largest size. A coupling is the size of eQVzz/h, for the isotope's tabulated quadrupole moment Q (Stone, IAEA, INDC(NDS)-0833, 2021). A site's number counts its element's sites in the structure's order.", "The gradients are those of the magnetic state, whose order, uneven filling of the orbitals or slight distortion can give a site a gradient or an asymmetry that the structure's symmetry forbids. Where it makes a site's atoms differ, the largest is given. An NQR line leaves out the hyperfine field of that order, which would split it.", "The remaining notes are on the crystal's structure and ground state.", "In our tests on oxides, the gap in r²SCAN with a U missed measured ones by 0.5 eV on average, and was about as often too wide as too narrow.", "r²SCAN+U can choose the wrong magnetic order, or give one to a crystal that really has none."], "caution": "Some of these results are doubtful; see the notes after them.", "structure": {"cell": {"a": 8.458, "b": 4.913, "c": 15.417, "beta": 115.92}, "sites": [["Co", "2a", 0, 0, 0], ["Co", "4e", 0.297, 0.0782, 0.2904], ["P", "4e", 0.0226, 0.5286, 0.1426], ["P", "4e", 0.4235, 0.0398, 0.1204], ["O", "4e", -0.0403, 0.1311, 0.5449], ["O", "4e", 0.056, 0.6742, 0.6268], ["O", "4e", 0.1326, 0.5053, 0.8317], ["O", "4e", 0.1878, 0.092, 0.7213], ["O", "4e", 0.2444, 0.0795, 0.0368], ["O", "4e", 0.4126, 0.0095, 0.2158], ["O", "4e", 0.4742, 0.203, 0.8938], ["O", "4e", 0.4541, 0.7275, 0.8798]], "relaxed_in": "r²SCAN+U (U = 2.3 eV on Co)", "starting_structure": "a calculated one from the Materials Project"}, "values": {"sites": {"Co1": {"Vzz_1e21_V_per_m2": 18.0, "asymmetry": 0.31, "Vzz_axis": "at 19° to its shortest bond (to O)", "isotope": "59Co", "quadrupole_coupling_size_MHz": 183, "highest_NQR_line_MHz": 38.9}, "Co2": {"Vzz_1e21_V_per_m2": 9.46, "asymmetry": 0.54, "Vzz_axis": "at 16° to its shortest bond (to O)", "isotope": "59Co", "quadrupole_coupling_size_MHz": 96.0, "highest_NQR_line_MHz": 20.0}, "P1": {"Vzz_1e21_V_per_m2": -2.36, "asymmetry": 0.84}, "P2": {"Vzz_1e21_V_per_m2": -1.94, "asymmetry": 0.58}, "O1": {"Vzz_1e21_V_per_m2": -11.0, "asymmetry": 0.26, "isotope": "17O", "quadrupole_coupling_size_MHz": 6.83, "highest_NQR_line_MHz": 2.02}, "O2": {"Vzz_1e21_V_per_m2": 8.8, "asymmetry": 0.51, "isotope": "17O", "quadrupole_coupling_size_MHz": 5.45, "highest_NQR_line_MHz": 1.56}, "O3": {"Vzz_1e21_V_per_m2": 9.88, "asymmetry": 0.1, "isotope": "17O", "quadrupole_coupling_size_MHz": 6.12, "highest_NQR_line_MHz": 1.83}, "O4": {"Vzz_1e21_V_per_m2": 9.45, "asymmetry": 0.2, "isotope": "17O", "quadrupole_coupling_size_MHz": 5.85, "highest_NQR_line_MHz": 1.74}, "O5": {"Vzz_1e21_V_per_m2": 8.52, "asymmetry": 0.45, "isotope": "17O", "quadrupole_coupling_size_MHz": 5.27, "highest_NQR_line_MHz": 1.53}, "O6": {"Vzz_1e21_V_per_m2": 9.88, "asymmetry": 0.17, "isotope": "17O", "quadrupole_coupling_size_MHz": 6.12, "highest_NQR_line_MHz": 1.82}, "O7": {"Vzz_1e21_V_per_m2": -8.14, "asymmetry": 0.46, "isotope": "17O", "quadrupole_coupling_size_MHz": 5.04, "highest_NQR_line_MHz": 1.46}, "O8": {"Vzz_1e21_V_per_m2": -12.2, "asymmetry": 0.54, "isotope": "17O", "quadrupole_coupling_size_MHz": 7.56, "highest_NQR_line_MHz": 2.16}}}, "ground_state": {"method": "r²SCAN+U", "program": "dft", "energy_above_hull_meV_per_atom": 179, "magnetic_order": "ferrimagnetic", "kind_of_order_is_decided_in_this_method": false}, "notes_on_the_results": {"notes": ["By Löwdin's projections, Co1's d orbitals hold 6.78 electrons, and dxy + dx²−y² − (dxz + dyz)/2 − dz² is +0.69, with z along the axis of Vzz; Co2's d orbitals hold 6.82 electrons, and dxy + dx²−y² − (dxz + dyz)/2 − dz² is +0.61, with z along the axis of Vzz. These counts move charge from anions to cations, so they compare only between sites with like neighbours, and to about 0.03 electron. A positive imbalance makes Vzz more positive, but uneven p orbitals, which aren't counted, often outweigh it.", "Where the asymmetry is near 1, Vzz's sign and axis say little.", "The remaining notes are on the crystal's structure and ground state.", "The crystal's relaxation moved far from the starting structure.", "The electrons with a U may settle in several states, and this is the lowest that a search found in this cell."]}, "run_times": {"this_property": ["r²SCAN+U single point with electric field gradients (46 atoms, 80 k-points, spin-polarised): 3.9 min on 16 vCPUs (Intel Xeon).", "r²SCAN+U single point (46 atoms, 80 k-points, spin-polarised): 3.7 min on 16 vCPUs (Intel Xeon).", "Together these used 2.0 vCPU-hours."]}}